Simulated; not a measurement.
{"formula": "ScTiPt2", "space_group": "Pmma", "property": "plasma frequency and Fermi velocity", "method": {"name": "r²SCAN", "program": "The DFT code and BoltzTraP2 26.3.1", "known_error": "In our tests on 28 metals, its plasma frequencies missed the measured ones by 13% in the median and were mostly too high, most of all in the magnets Fe and FeSn, at 1.7 and 2.6 times the measured."}, "notes": ["BoltzTraP2 interpolated the bands from 1736 irreducible k-points. The sums over the Fermi surface are at 300 K, without spin–orbit coupling. The plasma frequency is Drude's, unscreened. All electrons are taken to have one mean free path λ, which isn't calculated. Correlations that make electrons heavier are left out.", "These are the figures of the magnetic order that is given, and can change much with that order."], "caution": "The crystal's structure or ground state is in some doubt; see the notes after the results.", "values": {"plasma_frequency_eV": 3.95, "rms_fermi_velocity_1e5_m_per_s": 4.21, "resistivity_times_mean_free_path_1e-16_ohm_m2": 14.7, "lowest_plasma_frequency_eV": 3.11, "highest_plasma_frequency_eV": 4.37, "resistivity_times_mean_free_path_along_best_axis_1e-16_ohm_m2": 11.6, "resistivity_times_mean_free_path_along_worst_axis_1e-16_ohm_m2": 22.8}, "structure": {"cell": {"a": 6.879, "b": 2.893, "c": 6.653}, "sites": [["Sc", "2e", 0.25, 0, 0.0112], ["Ti", "2e", 0.25, 0, 0.4625], ["Pt", "4j", 0.0355, 0.5, 0.727]], "relaxed_in": "r²SCAN", "starting_structure": "a calculated one from the Alexandria database"}, "ground_state": {"method": "r²SCAN", "program": "dft", "energy_above_hull_meV_per_atom": 56, "magnetic_order": "antiferromagnetic", "kind_of_order_is_decided_in_this_method": false}, "notes_on_the_results": {"notes": ["The plasma frequency is 4.37 eV along b, 4.26 along c and 3.11 along a, with a root mean square of 3.95. On their own k-mesh, these sums have 0.56 states per eV and atom at the Fermi level.", "The resistivity times λ is 11.6 × 10⁻¹⁶ Ω m² along c, 13.3 along b and 22.8 along a, with a harmonic mean of 14.7.", "The remaining notes are on the crystal's structure and ground state.", "The magnetic order is undecided, since the lowest states are too close to rank with confidence. DFT often gives a metal weak moments that the real one lacks, so this one's may not be real."]}, "run_times": {"this_property": ["r²SCAN single point with band energies, 10 runs (8 atoms, 672 k-points, spin-polarised): from 30 s (bands at 108 k-points) to 47 s (bands at 579 k-points) on 16 vCPUs (AMD EPYC), summing to 6.6 min.", "BoltzTraP2, band interpolation and Boltzmann transport, 4 runs (8 atoms): from 8 s (16 bands, 108 irreducible k-points) to 21 s (18 bands, 1,736 irreducible k-points) on 4 vCPUs (AMD EPYC), summing to 49 s.", "Together these used 1.8 vCPU-hours."]}}